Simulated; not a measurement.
{"property": "capture of carriers at a defect's level", "host": "monoclinic HfO₂", "formula": "HfO2", "space_group": "P2_1/c", "defect": "Sc on a site of Hf next to an interstitial Cu", "symbol": "Sc_Hf–Cu_i", "level": "(-1/-2)", "series": ["Capture at the levels of Sc_Hf–Cu_i in monoclinic HfO₂", "Capture at the (-1/-2) level of Sc_Hf in monoclinic HfO₂, alone and with a neighbouring defect", "Capture at the (-1/-2) level of Cu_i in monoclinic HfO₂, alone and with a neighbouring defect"], "method": "Every value is calculated by DFT, and not measured, in our plane-wave PAW DFT code. Each is under its method's name: the screened hybrid HSE06; DD-r²SCAN, which is r²SCAN with a share of 1/ε∞ = 0.22 of unscreened exact exchange; the middle-range hybrid HISS; or plain r²SCAN, whose gap is too narrow. The cell has 144 sites, on r²SCAN's lattice, with one mean-value k-point and smooth cutoffs centred on 510 eV (HSE06 and HISS) and 540 eV (DD-r²SCAN and r²SCAN). Each charge's start came from a search of many sites, shapes and spins in r²SCAN and HSE06, on an earlier build. HSE06 relaxed those starts. To find two states that a downhill path joins, one charge's structure is then given the other charge and relaxed. Each method relaxed both states at those spins, and followed each along the line through the minima, with closed shells kept unpolarised. Lower electronic states were searched for at both minima's structures, and not at the other points. The points take a looser SCF tolerance than the default, which moved a test's energy by under 0.2 meV. Where the carrier leaves its orbital on the defect, the difference of the two curves is extended as a straight line. Levels have Kumagai and Oba's correction (Phys. Rev. B 89, 195205), and count from that method's own band edges. The ions beyond the cell are added, as a second vibration that a point charge displaces, to the relaxation energies, Huang–Rhys factors, light, barriers and cross-sections. Cross-sections follow Alkauskas, Yan and Van de Walle (Phys. Rev. B 90, 075202), on each method's anharmonic curves. All take HSE06's electron–phonon coupling with the bands within 26 meV of the edge, uncorrected for the cell's charge, and a point charge's Sommerfeld factor at HSE06's harmonic mean mass. That analysis is by our own code. There is no spin–orbit coupling, dispersion term, vibrational entropy or narrowing of the gap by vibrations.", "lab_check": {"result": "This kind missed most of the marks that were set before it was compared with measurements. Only its levels passed. The figures are HSE06's, mostly for Si, Ge and GaN, and no gate oxide or silicon nitride was checked.", "levels": "Passed in HSE06 and DD-r²SCAN, and missed in the other two. 55 of 57 were found, and missed by 0.13 eV on average (10% of the gap), and by up to 0.67. DD-r²SCAN's missed by 0.13, HISS's by 0.18 and r²SCAN's by 0.28. Differences within a host missed by 0.14 eV, which is 90% of their mean size, though those over 0.2 eV had the right sign in 93% of pairs. The only three in oxides (Ga₂O₃ and ZnO) were all about 0.4 eV too shallow (34 to 71% of their depth). HSE06's gaps of GaN and AlN are 8% too narrow, and the other hybrids' 5 to 16% too wide. Oxides' gaps may be further off.", "relaxation_energies": "Missed. 20 were too large by 0.17 eV on average (53% of the measured mean), as an offset and not a factor, and the other hybrids' were larger still. In GaN about 0.07 eV of that comes from how the measured ones are defined. Changes within a host were good to 28%, and those over 0.1 eV had the right sign in 96% of pairs. Ten phonon energies were 37% too low, largely as they leave out the ions beyond the cell.", "light": "Missed. All 16 energies were too low, by 0.45 eV on average (17%; DD-r²SCAN's missed by 12% and HISS's by 11%) and by up to 1.3 in ZnO, though changes over 0.2 eV within a host all had the right sign. Ten widths in GaN were within 11% on average, but their order was unreliable.", "cross_sections": "Missed badly. 30 of 44 got a value. The 16 that release under three times their relaxation energy were off by a median factor of 10, and by up to 10⁵. The other 14 were off by a median factor of about 6,000, and by up to 10¹⁰ or more, nearly all too low, as were all 7 at attractive centres.", "barriers": "Missed. The cross-sections' own had a value for only 11, which missed by 0.02 eV on average, or as much as their size. Of the 16 classical barriers on the curves, 8 were under 0.1 eV, and the rest were 0.12 to 2.3 eV. So a high barrier or a small cross-section here doesn't show that the real capture is slow."}, "known_error": "A random sample, of 69 levels of 25 defects, was repeated in HSE06 in a cell about twice as large, at one k-point. In gaps over 2 eV the levels moved by 0.3% of the gap on average, the relaxation energies by 1.5% of their mean and the barriers by 5% of theirs. In narrower gaps those were 1.3%, 7% and 27%, the last mostly in a few cases. Cross-sections typically moved under twofold, but at worst by over 10⁵ (in Ge). By the later, fuller set of those repeats, about one in nine distances between the minima, and one in seven Huang–Rhys factors, moved by 10% or more. Searching 26 crossings in all coordinates changed their barriers by about 20% of their mean, and lowered 5 by over 0.1 eV. In a small cell, VASP's HSE06 repeated 172 sums of the two relaxation energies to 0.3% of their mean in the wider gaps, and to 0.5% in the narrower. In one more it ended in another electronic state, and was 55% higher. A barrier that rests on an extended curve is rough. Searching 61 defects again, with three times the random moves, found a lower state at 7 of their 183 stable charges (4%).", "definitions": "Q is the mass-weighted distance along the straight line from the higher charge's minimum (x = 0) to the lower's (x = 1). A charge's relaxation energy is its energy at the other's structure above its own minimum. Its phonon energy is from the cell's curvature along Q about that minimum, and its Huang–Rhys factor counts the phonons in its relaxation. A barrier on the curves is the least classical energy at which the two states meet, with the carrier at its band's edge. Tunnelling or a crossing off the line can make a real activation energy far lower, and a repulsive centre's field adds to it. Marcus's is (released − λ)²/4λ, for the mean relaxation energy λ, where the two are within twofold. A capture is inverted if it releases more than the final charge's relaxation energy. Light's energies are vertical ones, between the level and that band's edge. They're given where they lie in the gap and both charges keep the carrier on the defect, and don't show that it glows. A width is at half height, for a Gaussian. It takes one vibration along the line for all those in the cell, and so is narrower than they would give wherever soft and stiff ones both take part. A cross-section is for direct capture by many phonons alone, into one final structure, and is the coefficient over √(3kT/m), with the density-of-states mass. It leaves out capture through excited or hydrogen-like states, other vibrations, Auger capture and light, so a real one can be far larger. The carrier is taken to be in its band, though many oxides trap holes by themselves. A host's atom between the sites, with an empty site beside it, has sometimes just swung aside by about 1 Å, with its bonds whole. A small v is a vacancy.", "notes_with_values_in_HSE06_unless_they_name_another_method": ["In this host HSE06 traps a hole with no defect, about 0.11 eV from its band's edge. So a defect binds one only by as much as its level is deeper than that.", "Some of these results are doubtful; see the notes after them."], "band_gap_eV": {"HSE06": 5.72, "DD-r²SCAN": 6.58, "HISS": 6.58, "r²SCAN": 4.59}, "level_above_valence_band_eV": {"HSE06": 4.9, "DD-r²SCAN": 5.43, "HISS": 5.65, "r²SCAN": 4.05}, "distance_between_the_minima_u½Å": {"HSE06": 2.51, "DD-r²SCAN": 2.52, "HISS": 2.56, "r²SCAN": 2.51}, "longest_move_of_an_atom_Å": {"HSE06": 0.14, "DD-r²SCAN": 0.14, "HISS": 0.14, "r²SCAN": 0.15}, "part_of_each_relaxation_energy_from_ions_beyond_the_cell_eV": 0.28, "states": [{"charge": -1, "net_spin_μB": 1, "structure_in_HSE06": "One Sc lies on a 7-fold site of Hf, with 7 O at 2.11 to 2.31 Å and 1 Cu at 2.58 Å. One Cu lies between the sites, with 4 O at 1.94 to 2.42 Å, 1 Sc at 2.58 Å and 3 Hf at 2.58 to 2.75 Å. Those two atoms are 2.58 Å apart.", "relaxation_energy_eV": {"HSE06": 0.99, "DD-r²SCAN": 1.02, "HISS": 1.06, "r²SCAN": 0.92}, "phonon_energy_meV": {"HSE06": 30, "DD-r²SCAN": 30, "HISS": 31, "r²SCAN": 28}, "Huang_Rhys_factor": {"HSE06": 27.0, "DD-r²SCAN": 28.0, "HISS": 29.0, "r²SCAN": 26.0}}, {"charge": -2, "net_spin_μB": 0, "structure_in_HSE06": "One Sc lies on a 7-fold site of Hf, with 7 O at 2.10 to 2.34 Å and 1 Cu at 2.54 Å. One Cu lies between the sites, with 4 O at 1.94 to 2.44 Å, 1 Sc at 2.54 Å and 4 Hf at 2.56 to 2.84 Å. Those two atoms are 2.54 Å apart.", "relaxation_energy_eV": {"HSE06": 0.93, "DD-r²SCAN": 0.97, "HISS": 1.01, "r²SCAN": 0.83}, "phonon_energy_meV": {"HSE06": 31, "DD-r²SCAN": 32, "HISS": 32, "r²SCAN": 29}, "Huang_Rhys_factor": {"HSE06": 24.0, "DD-r²SCAN": 25.0, "HISS": 26.0, "r²SCAN": 22.0}}], "electron_capture": {"reaction": "Sc_Hf–Cu_i(-1) + e⁻ → Sc_Hf–Cu_i(-2)", "centre": "repulsive", "energy_released_eV": {"HSE06": 0.82, "DD-r²SCAN": 1.15, "HISS": 0.93, "r²SCAN": 0.53}, "barrier_on_the_curves_eV": {"HSE06": 0.0, "DD-r²SCAN": 0.01, "HISS": 0.0, "r²SCAN": 0.03}, "Marcus's_barrier_eV": {"HSE06": 0.0, "DD-r²SCAN": 0.01, "HISS": 0.0, "r²SCAN": 0.03}, "emitted_light_eV": {"DD-r²SCAN": 0.18}, "absorbed_light_that_frees_the_carrier_eV": {"HSE06": 1.81, "DD-r²SCAN": 2.17, "HISS": 1.99, "r²SCAN": 1.46}, "direct_multiphonon_cross_section_at_300_K_cm²": {"HSE06": 2.1e-16, "DD-r²SCAN": 2e-16, "HISS": 2.2e-16, "r²SCAN": 8.1e-17}, "its_range_among_the_hybrids_in_decades": 0.0, "in_HSE06": {"coupling_eV_per_u½Å": 0.038, "coupling_taken_at": "Sc_Hf–Cu_i(-2)", "Sommerfeld_factor_at_300_K": 0.009, "coefficient_at_300_K_cm³_per_s": 1.9e-09, "cross_section_cm²": {"150 K": 6e-17, "450 K": 3.3e-16}, "its_activation_energy_near_300_K_eV": 0.04}}, "hole_capture": {"reaction": "Sc_Hf–Cu_i(-2) + h⁺ → Sc_Hf–Cu_i(-1)", "centre": "attractive", "energy_released_eV": {"HSE06": 4.9, "DD-r²SCAN": 5.43, "HISS": 5.65, "r²SCAN": 4.05}, "barrier_on_the_curves_eV": {"HSE06": "over 2.5", "DD-r²SCAN": "over 2.5", "HISS": "over 2.5", "r²SCAN": "over 2.5"}, "Marcus's_barrier_eV": {"HSE06": "over 2.5", "DD-r²SCAN": "over 2.5", "HISS": "over 2.5", "r²SCAN": "over 2.5"}, "emitted_light_eV": {"HSE06": 3.91, "DD-r²SCAN": 4.41, "HISS": 4.59, "r²SCAN": 3.13}, "its_width_at_0_K_eV": {"HSE06": 0.5, "DD-r²SCAN": 0.51, "HISS": 0.52, "r²SCAN": 0.49}, "absorbed_light_that_frees_the_carrier_eV": {"DD-r²SCAN": 6.4}, "doubts_on_the_cross_section": "In HSE06 the capture releases over three times its relaxation energy, where one vibration gives far too little, and other routes usually take over. The coupling along the line is very weak, as it is where symmetry forbids it, so other vibrations, or a band just past the edge, may carry the capture. An attractive centre often captures much faster through its hydrogen-like states.", "direct_multiphonon_cross_section_at_300_K_cm²": {"HSE06": "under 1e-24", "DD-r²SCAN": "under 1e-24", "HISS": "under 1e-24", "r²SCAN": "under 1e-24"}, "in_HSE06": {"coupling_eV_per_u½Å": 0.0036, "coupling_taken_at": "Sc_Hf–Cu_i(-1)", "Sommerfeld_factor_at_300_K": 30.0}}, "agreement_between_methods": {"the_level_lies": {"in the gap's upper half": "HSE06, DD-r²SCAN, HISS and r²SCAN"}, "the_lower_barrier_on_the_curves_is": {"the electron's": "HSE06, DD-r²SCAN, HISS and r²SCAN"}, "the_electron's_capture_is": {"not inverted": "HSE06, HISS and r²SCAN", "inverted": "DD-r²SCAN"}, "the_hole's_capture_is": {"inverted": "HSE06, DD-r²SCAN, HISS and r²SCAN"}, "range_of_λ_among_the_hybrids_as_percent_of_its_mean": 8}, "atoms_in_HSE06": {"orbital_that_takes_the_carrier": "By Löwdin's projections at x = 0.5 and one k-point, which can make like atoms differ, it has 20% on Hf1 (mostly d), 17% on Cu1 (mostly s), 16% on Hf2 (mostly d), 10% on Hf3 (mostly d) and 6% on O2 (mostly p), and 4% on the half of the atoms that is furthest from the defect.", "bonds_and_near_distances_that_change_most_Å_from_-1_to_-2": ["O7–Cu1 2.272 → 2.438", "Hf2–Cu1 2.683 → 2.573", "Hf3–Cu1 2.921 → 2.844", "O12–Hf2 2.181 → 2.249", "O7–Hf4 2.089 → 2.022", "Hf1–O11 2.137 → 2.200"], "columns": "atom | place at x = 0, in Å from the defect's middle | move to x = 1, in Å | moments at x = 0 and 1, in μB | Bader charges likewise", "nearest_atoms": ["Sc1 | 1.21 -0.03 -0.45 | -0.01 -0.02 -0.01 | 0.01 0.00 | 2.14 2.12", "Cu1 | -1.21 0.03 0.45 | 0.01 -0.04 -0.07 | 0.20 0.00 | 0.30 -0.06", "O1 | -0.07 1.59 0.33 | 0.00 -0.03 0.00 | 0.00 0.00 | -1.35 -1.35", "O2 | -0.48 -1.28 -0.78 | 0.08 -0.07 -0.09 | 0.06 0.00 | -1.32 -1.33", "O3 | 2.69 1.15 -1.36 | 0.00 0.00 0.00 | 0.00 0.00 | -1.41 -1.41", "O4 | 0.33 0.66 -2.27 | 0.01 0.00 -0.01 | 0.00 0.00 | -1.35 -1.36", "O5 | 2.22 -1.56 -1.58 | 0.03 0.00 -0.01 | 0.00 0.00 | -1.40 -1.40", "O6 | 1.74 -1.48 1.08 | 0.00 -0.01 0.00 | 0.00 0.00 | -1.41 -1.41", "O7 | -2.99 1.12 1.34 | -0.07 0.08 0.04 | 0.07 0.00 | -1.40 -1.40", "O8 | 2.23 1.07 1.31 | 0.01 0.00 0.00 | 0.00 0.00 | -1.41 -1.41", "O9 | -2.46 1.15 -1.30 | 0.01 0.02 -0.03 | 0.01 0.00 | -1.42 -1.42", "Hf1 | -2.31 -0.44 2.73 | 0.01 0.02 -0.08 | 0.19 0.00 | 2.62 2.55", "O10 | -1.15 -2.05 2.09 | -0.03 -0.06 0.06 | 0.04 0.00 | -1.36 -1.36", "Hf2 | -1.85 -2.56 0.15 | 0.01 0.06 0.03 | 0.13 0.00 | 2.66 2.56", "Hf3 | -4.03 -0.01 -0.31 | 0.07 -0.01 0.03 | 0.07 0.00 | 2.72 2.66", "O11 | -1.53 -1.07 4.62 | 0.00 0.01 -0.01 | 0.00 0.00 | -1.36 -1.36", "Hf4 | -4.52 2.17 2.30 | -0.04 0.01 0.03 | 0.02 0.00 | 2.76 2.74", "O12 | -2.50 -4.04 -1.31 | -0.01 0.00 -0.01 | 0.00 0.00 | -1.41 -1.41"]}, "curves_in_HSE06": {"columns": "x | Q in u½Å | the cell's energy in eV above its own minimum, of Sc_Hf–Cu_i(-1) | of Sc_Hf–Cu_i(-2). Brackets mark a point that the curve leaves out, as one charge's electrons are changing their state there or before it, and a dash one that wasn't obtained.", "points": ["-3.17 | -7.95 | (4.202) | –", "-1.74 | -4.37 | (1.065) | –", "-0.99 | -2.48 | 0.545 | (1.703)", "-0.45 | -1.14 | 0.129 | (1.191)", "0.00 | 0.00 | 0.000 | 0.641", "0.25 | 0.63 | 0.042 | 0.377", "0.50 | 1.25 | 0.172 | 0.173", "0.75 | 1.88 | 0.391 | 0.044", "1.00 | 2.51 | 0.703 | 0.000", "1.45 | 3.63 | 1.494 | 0.149", "1.89 | 4.74 | 2.581 | 0.608", "2.34 | 5.87 | 3.991 | 1.405", "2.81 | 7.05 | 5.789 | 2.604"]}, "host_crystal": {"primitive_cell_Å": ["5.1136 0.0000 -0.0068", "0.0000 5.1816 0.0000", "-0.8647 0.0000 5.2237"], "supercell_matrix": [[-1, 2, -1], [1, 2, 1], [2, -1, -1]], "nearest_image_Å": 12.4, "means_over_directions_in_r²SCAN": {"optical_permittivity": 4.55, "static_permittivity": 17.6, "mean_longitudinal_optical_phonon_meV": 83}, "masses_of_one_band_and_valley_in_HSE06": {"electron": {"density_of_states": 1.6, "harmonic_mean": 1.3}, "hole": {"density_of_states": 3.1, "harmonic_mean": 2.7}}}, "notes_on_the_results": {"notes_with_values_in_HSE06_unless_they_name_another_method": ["Sc_Hf–Cu_i(-1) is never the lowest charge (a negative U), by at least 0.16 eV: 0 and -2 are equal at 5.06 eV from the valence band's edge."]}, "run_times": ["HSE06 relaxation and search for lower electronic states in our DFT code, 3 runs (145 atoms): 33 to 35 s each on one H100.", "HSE06 in our DFT code: both charges' relaxations, the points of both curves, and the searches for lower electronic states (145 atoms): 245 s on one H100.", "HSE06 relaxation of the perfect supercell, and band edges in the primitive cell, in our DFT code (144 atoms): 19 s on one H200.", "HSE06 electron–phonon couplings with the band edges in our DFT code (145 atoms): 154 s on one H100.", "DD-r²SCAN in our DFT code: both charges' relaxations, the points of both curves, and the searches for lower electronic states (145 atoms): 382 s on one H100.", "DD-r²SCAN relaxation of the perfect supercell, and band edges in the primitive cell, in our DFT code (144 atoms): 17 s on one H200.", "HISS in our DFT code: both charges' relaxations, the points of both curves, and the searches for lower electronic states (145 atoms): 301 s on one H100.", "HISS relaxation of the perfect supercell, and band edges in the primitive cell, in our DFT code (144 atoms): 49 s on one H200.", "r²SCAN in our DFT code: both charges' relaxations, the points of both curves, and the searches for lower electronic states (145 atoms): 1,302 s on 32 vCPUs (Intel Xeon 6975P-C).", "r²SCAN relaxation of the perfect supercell, and band edges in the primitive cell, in our DFT code (144 atoms): 20 s on 32 vCPUs (AMD EPYC)."]}